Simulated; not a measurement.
{"formula": "TiSnO4", "space_group": "I4_1md", "property": "point defect", "of": {"defect": "N on O's site", "site": ["O", "8b", 0, 0.1965, 0.2363]}, "method": {"name": "r²SCAN supercell at one k-point, searched from several starting structures in PBEsol, corrected for its size, and set against HSE06's band edges", "program": "VASP 6.6.1, with our DFT code for the band edges and the permittivity, our DFT code for the search for higher spins, and pydefect 0.10.1 for the correction", "known_error": "Twenty-four acceptors' levels were 0.26 eV from measured ones on average, and mostly too deep; formation energies were 0.5 eV off for Schottky and Frenkel pairs, nearly all in halides, and a like calculation of neutral oxygen vacancies was 0.8 eV off."}, "notes": ["Charges from +1 to −1 were calculated, in a supercell of 96 atoms whose images lie 11.2 Å apart. There, at one mean-value k-point, away from Γ, VASP relaxed nine defect structures with PBEsol, and then, with r²SCAN, the best at each charge that the defect held. A relaxation stops, often at its first step in the second functional, once it is predicted to gain under 4 meV more in the first or 8 meV in the second, and that gain is counted. One that runs out of steps may have up to 50 meV left. The size correction (after Kumagai and Oba) uses a static permittivity of 26 to 137 by axis. Of two sites it is on the one that is lowest at a charge of −1, by 0.00 eV in PBEsol. Its other charges were started only there, and on another site its levels may differ.", "N₂ and O₂ are taken as no richer than at 1000 K and 1 bar, and all else is at 0 K.", "The remaining notes are on the crystal's structure and ground state.", "The gap in r²SCAN is typically 20 to 30% too narrow, by our tests."], "caution": "Some of these results are doubtful; see the notes after them.", "values": {"host_band_gap_eV": 3.44, "stable_charges": [1, 0, -1], "transition_levels": [{"charges": "+1/0", "above_valence_band_eV": null, "below_conduction_band_eV": null}, {"charges": "0/-1", "above_valence_band_eV": 1.61, "below_conduction_band_eV": 1.82}], "formation_energy_with_fermi_level_at_valence_band_top_eV": {"+1": null, "0": 3.0, "-1": 4.61}, "formation_energy_with_fermi_level_in_mid_gap_eV": 2.89, "growth_for_these_energies": {"favours_the_defect": "most", "chemical_potentials_from_elements_at_0_K_eV": {"N": -1.03, "O": -2.8}, "in_equilibrium_with": ["the phases into which the crystal would decompose, in its place", "N₂ gas at 1000 K and 1 bar", "elemental Sn", "solid SnO₂ from the Materials Project"]}, "unpaired_electrons": {"+1": null, "0": 1, "-1": 0}, "capture_of_a_carrier": {"charge_before": 0, "captures": "electron", "zero_phonon_line_eV": 1.82, "relaxation_energy_eV": null, "mean_phonon_energy_meV": null, "huang_rhys_factor": null, "classical_barrier_to_nonradiative_capture_eV": null, "emission_peak_if_radiative_eV": null, "emission_width_at_300_K_eV": null}}, "structure": {"cell": {"a": 6.618, "c": 6.177}, "sites": [["Ti", "4a", 0, 0, 0], ["Sn", "4a", 0, 0, 0.4978], ["O", "8b", 0, 0.1932, 0.7589], ["O", "8b", 0, 0.1965, 0.2363]], "relaxed_in": "r²SCAN", "starting_structure": "a calculated one from the Alexandria database"}, "ground_state": {"method": "r²SCAN", "program": "our DFT code", "energy_above_hull_meV_per_atom": 49, "magnetic_order": "none"}, "notes_on_the_results": {"notes": ["Aligned by the mean electrostatic potential, HSE06's valence-band top lies 0.75 eV below r²SCAN's, and its conduction-band bottom 0.50 eV above r²SCAN's, whose gap is 2.18 eV with the supercell's settings. These values leave out spin–orbit coupling, which hardly changes the ground state's gap. Unless it is said below, a deep level stays put while those edges move, so its depth changes by that edge's shift.", "At a charge of −1, it has 2 Ti at 1.89 Å and 1 Sn at 2.07 Å, where O had 2 Ti at 1.95 to 2.01 Å and 1 Sn at 2.07 Å. At a charge of 0, with one unpaired electron and 70% of the atoms' spin on one N, it has 2 Ti at 2.05 Å and 1 Sn at 2.12 Å, where O had 2 Ti at 1.95 to 2.01 Å and 1 Sn at 2.07 Å. At a charge of +1, with two unpaired electrons and 61% of the atoms' spin on one N, it has 2 Ti at 2.10 Å and 1 Sn at 2.33 Å, where O had 2 Ti at 1.95 to 2.01 Å and 1 Sn at 2.07 Å.", "These energies put the crystal 49 meV per atom above its competing phases of other formulas, so it is taken as level with them, which narrows the chemical potentials' range or fixes them.", "Where a closed shell's last filled and first empty orbitals lay close in energy and were at least partly localised, our DFT code relaxed it in r²SCAN both without spin and as a triplet. For the charge of +1, where they lay 0.32 eV apart, the triplet was then relaxed in VASP too, and there it lies 0.53 eV lower than the closed shell, and so takes its place. No state with opposed spins and no net moment was sought.", "At a charge of 0 the defect can capture an electron from the conduction-band bottom, which frees 1.82 eV. The energy that the atoms then give to phonons is too sensitive to the small forces that were left on the initial structure, so it isn't given, and nor is what follows from it. Any error in HSE06's gap passes into these energies.", "Each charge's spin was chosen at a k-point that splits degenerate levels, and in PBEsol unless another came close there or a triplet was run as above, so a higher one may be the true one. Only the nearest neighbours are listed, so longer bonds may be left out. In such a compound of Ti, HSE06's gap may be too wide as well as too narrow, and the levels' depths err with it. The edges' error also passes into the formation energies of charged states, and of those with a shallow or localised carrier.", "With two or more holes, this defect may have a lower structure than the search found, since the atoms around it can then bond or move in more ways than were tried. So the values that this is likeliest to change aren't given, and the others are for the structures that were found.", "The remaining notes are on the crystal's structure and ground state.", "Another structure of this formula, one from the Materials Project in space group Cmmm, lies 24 meV per atom below the crystal."]}, "run_times": {"this_property": ["Our DFT code, r²SCAN single point (12 atoms, 4×4×4 k-mesh): 8 s on 4 vCPUs (AMD EPYC).", "Our DFT code, HSE06 single point (12 atoms, 4×4×4 k-mesh): 14 s on 16 vCPUs (AMD EPYC).", "Our DFT code, r²SCAN single point with band energies (12 atoms, 5×5×5 k-mesh, bands at 4 k-points): 9 s on 4 vCPUs (AMD EPYC).", "Our DFT code, r²SCAN DFPT Γ-point phonons, permittivity and Born charges with their ground state (12 atoms, 5×5×5 k-mesh, further k-points of its own for the field's response): 26 s on 16 vCPUs (AMD EPYC).", "Our DFT code, r²SCAN DFPT Γ-point phonons with their ground state (12 atoms, 8×8×8 k-mesh): 53 s on 16 vCPUs (AMD EPYC).", "pydefect, finite-size charge corrections, 20 runs: 2 to 4 s each on 4 vCPUs, summing to 55 s.", "Our DFT code, r²SCAN relaxation of a supercell's atoms, to compare its spins, 2 runs (96 atoms, 1 k-point): 67 s (2 steps) and 11 min (spin-polarised, 7 steps) on 4 vCPUs (Intel Xeon).", "Its runs, timed or not, include those on the perfect crystal, and any on an element, but not those behind its hull of competing phases."]}}